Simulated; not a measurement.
{"series": "The ions of LuMeₙ, in the gas", "what_changes": "the number of Me ligands, n", "about": "These values are gathered from the members' own records, and the series may have further members that aren't given here. A pair of members is compared in the methods that have both. The methods disagree on it if two put it in opposite orders, each by more than any stated margin, and it's otherwise too close to tell if one is within that margin. Signs are counted likewise. A percentage is null where the mean size is within the margin. Agreement between methods doesn't show that they're right.", "quantities": [{"quantity": "the vertical ionisation energy, in eV", "methods_and_checks": ["Single points in PySCF, in a triple-zeta basis with diffuse functions (quadruple zeta for CCSD(T)), on ωB97X-D3(BJ) structures, with a shared spin–orbit shift and, unless the value is vertical, zero-point energy. A member may never have been made. The check that follows covers only the members that are marked as within it. On 24 measured vertical ionisation energies of transition metals' compounds (d⁰ and d¹⁰ halides and oxides, metallocenes and two carbonyls), ωB97M-V is off by a mean of 0.22 eV (2.3%), which passes the limit of 5% that was set beforehand, as do its trends."], "members": [{"member": "LuMe", "ωB97M-V": 6.6, "PBE0-D3(BJ)": 6.38, "r²SCAN-D4": 6.29, "B2GP-PLYP-D3(BJ)": 6.41, "CCSD(T)": 6.53}, {"member": "LuMe2", "ωB97M-V": 5.99, "PBE0-D3(BJ)": 6.05, "r²SCAN-D4": 6.09, "B2GP-PLYP-D3(BJ)": 6.0, "CCSD(T)": 5.98}, {"member": "LuMe3", "ωB97M-V": 8.64, "PBE0-D3(BJ)": 8.25, "r²SCAN-D4": 8.05, "B2GP-PLYP-D3(BJ)": 8.43, "CCSD(T)": 8.61}], "agreement": {"margin": 0.05, "all methods": {"on_each_member's_sign": {"agree": 3, "disagree": 0}, "on_each_pair's_order": {"agree": 3, "disagree": 0}}, "PBE0-D3(BJ) against ωB97M-V": {"on_each_member's_sign": {"agree": 3, "disagree": 0}, "on_each_pair's_order": {"agree": 3, "disagree": 0}, "mean_difference": -0.183, "mean_absolute_difference_as_percent_of_the_mean_size": 3.2, "mean_absolute_difference_in_changes_between_members_as_percent_of_their_mean_size": 17.0}, "r²SCAN-D4 against ωB97M-V": {"on_each_member's_sign": {"agree": 3, "disagree": 0}, "on_each_pair's_order": {"agree": 3, "disagree": 0}, "mean_difference": -0.267, "mean_absolute_difference_as_percent_of_the_mean_size": 4.7, "mean_absolute_difference_in_changes_between_members_as_percent_of_their_mean_size": 26.0}, "B2GP-PLYP-D3(BJ) against ωB97M-V": {"on_each_member's_sign": {"agree": 3, "disagree": 0}, "on_each_pair's_order": {"agree": 3, "disagree": 0}, "mean_difference": -0.13, "mean_absolute_difference_as_percent_of_the_mean_size": 1.9, "mean_absolute_difference_in_changes_between_members_as_percent_of_their_mean_size": 8.3}, "CCSD(T) against ωB97M-V": {"on_each_member's_sign": {"agree": 3, "disagree": 0}, "on_each_pair's_order": {"agree": 3, "disagree": 0}, "mean_difference": -0.0367, "mean_absolute_difference_as_percent_of_the_mean_size": 0.5, "mean_absolute_difference_in_changes_between_members_as_percent_of_their_mean_size": 2.3}}}, {"quantity": "the adiabatic ionisation energy, in eV", "methods_and_checks": ["Single points in PySCF, in a triple-zeta basis with diffuse functions (quadruple zeta for CCSD(T)), on ωB97X-D3(BJ) structures, with a shared spin–orbit shift and, unless the value is vertical, zero-point energy. A member may never have been made. Each ion has the lowest form that any start reached. Other isomers weren't searched for, and may lie lower. The check that follows covers only the members that are marked as within it. On 23 measured adiabatic ionisation energies of transition metals' compounds (small oxides, carbonyls, Cp compounds and three monofluorides), ωB97M-V is off by a mean of 0.22 eV (2.9%), which passes the limit of 5% that was set beforehand, as do its trends."], "members": [{"member": "LuMe", "ωB97M-V": 6.61, "PBE0-D3(BJ)": 6.38, "r²SCAN-D4": 6.28, "B2GP-PLYP-D3(BJ)": 6.43, "CCSD(T)": 6.56}, {"member": "LuMe2", "ωB97M-V": 5.92, "PBE0-D3(BJ)": 5.96, "r²SCAN-D4": 5.96, "B2GP-PLYP-D3(BJ)": 5.94, "CCSD(T)": 5.96}, {"member": "LuMe3", "ωB97M-V": 8.04, "PBE0-D3(BJ)": 7.83, "r²SCAN-D4": 7.7, "B2GP-PLYP-D3(BJ)": 7.89, "CCSD(T)": 7.99}], "agreement": {"margin": 0.05, "all methods": {"on_each_member's_sign": {"agree": 3, "disagree": 0}, "on_each_pair's_order": {"agree": 3, "disagree": 0}}, "PBE0-D3(BJ) against ωB97M-V": {"on_each_member's_sign": {"agree": 3, "disagree": 0}, "on_each_pair's_order": {"agree": 3, "disagree": 0}, "mean_difference": -0.133, "mean_absolute_difference_as_percent_of_the_mean_size": 2.3, "mean_absolute_difference_in_changes_between_members_as_percent_of_their_mean_size": 12.7}, "r²SCAN-D4 against ωB97M-V": {"on_each_member's_sign": {"agree": 3, "disagree": 0}, "on_each_pair's_order": {"agree": 3, "disagree": 0}, "mean_difference": -0.21, "mean_absolute_difference_as_percent_of_the_mean_size": 3.5, "mean_absolute_difference_in_changes_between_members_as_percent_of_their_mean_size": 17.9}, "B2GP-PLYP-D3(BJ) against ωB97M-V": {"on_each_member's_sign": {"agree": 3, "disagree": 0}, "on_each_pair's_order": {"agree": 3, "disagree": 0}, "mean_difference": -0.103, "mean_absolute_difference_as_percent_of_the_mean_size": 1.7, "mean_absolute_difference_in_changes_between_members_as_percent_of_their_mean_size": 9.4}, "CCSD(T) against ωB97M-V": {"on_each_member's_sign": {"agree": 3, "disagree": 0}, "on_each_pair's_order": {"agree": 3, "disagree": 0}, "mean_difference": -0.02, "mean_absolute_difference_as_percent_of_the_mean_size": 0.7, "mean_absolute_difference_in_changes_between_members_as_percent_of_their_mean_size": 4.2}}}, {"quantity": "the adiabatic electron affinity, in eV", "methods_and_checks": ["Single points in PySCF, in a triple-zeta basis with diffuse functions (quadruple zeta for CCSD(T)), on ωB97X-D3(BJ) structures, with a shared spin–orbit shift and, unless the value is vertical, zero-point energy. A member may never have been made. Each ion has the lowest form that any start reached. Other isomers weren't searched for, and may lie lower. The check that follows covers only the members that are marked as within it. On 36 measured adiabatic electron affinities of transition metals' compounds (mostly oxides and carbonyls, with only two halides), ωB97M-V is off by a mean of 0.20 eV (9.8%), which passes the limit of 12% that was set beforehand, as do its trends."], "members": [{"member": "LuMe", "note": "The lowest form found of LuMe⁻ doesn't hold its electron in ωB97M-V."}, {"member": "LuMe2", "ωB97M-V": 0.97, "PBE0-D3(BJ)": 0.87, "r²SCAN-D4": 0.8, "B2GP-PLYP-D3(BJ)": 0.94, "CCSD(T)": 1.18}, {"member": "LuMe3", "ωB97M-V": 0.66, "PBE0-D3(BJ)": 0.82, "r²SCAN-D4": 0.85, "B2GP-PLYP-D3(BJ)": 0.79, "CCSD(T)": 0.87}], "agreement": {"margin": 0.05, "all methods": {"on_each_member's_sign": {"agree": 2, "disagree": 0}, "on_each_pair's_order": {"agree": 0, "disagree": 0, "too_close_to_tell": 1}}, "PBE0-D3(BJ) against ωB97M-V": {"on_each_member's_sign": {"agree": 2, "disagree": 0}, "on_each_pair's_order": {"agree": 0, "disagree": 0, "too_close_to_tell": 1}, "mean_difference": 0.03, "mean_absolute_difference_as_percent_of_the_mean_size": 16.0, "mean_absolute_difference_in_changes_between_members_as_percent_of_their_mean_size": 83.9}, "r²SCAN-D4 against ωB97M-V": {"on_each_member's_sign": {"agree": 2, "disagree": 0}, "on_each_pair's_order": {"agree": 0, "disagree": 0, "too_close_to_tell": 1}, "mean_difference": 0.01, "mean_absolute_difference_as_percent_of_the_mean_size": 22.1, "mean_absolute_difference_in_changes_between_members_as_percent_of_their_mean_size": 116.1}, "B2GP-PLYP-D3(BJ) against ωB97M-V": {"on_each_member's_sign": {"agree": 2, "disagree": 0}, "on_each_pair's_order": {"agree": 1, "disagree": 0}, "mean_difference": 0.05, "mean_absolute_difference_as_percent_of_the_mean_size": 9.8, "mean_absolute_difference_in_changes_between_members_as_percent_of_their_mean_size": 51.6}, "CCSD(T) against ωB97M-V": {"on_each_member's_sign": {"agree": 2, "disagree": 0}, "on_each_pair's_order": {"agree": 1, "disagree": 0}, "mean_difference": 0.21, "mean_absolute_difference_as_percent_of_the_mean_size": 25.8, "mean_absolute_difference_in_changes_between_members_as_percent_of_their_mean_size": 0.0}}}, {"quantity": "the peak of the total cross section for ionisation by electrons, in Å²", "methods_and_checks": ["The binary-encounter-Bethe (BEB) model, on PySCF's Hartree–Fock orbitals with its threshold moved to DFT's ionisation energy, or on G₀W₀'s levels from ωB97X-D3(BJ). Both have core potentials beyond Ne. On 1 measured peak cross section of a transition metal's compound, BEB on Hartree–Fock's levels is off by 0.30 Å² (2.0%), but that is too few to judge."], "members": [{"member": "LuMe", "BEB on Hartree–Fock's levels": 8.53, "BEB on G₀W₀'s levels": 9.38}, {"member": "LuMe2", "BEB on Hartree–Fock's levels": 10.9, "BEB on G₀W₀'s levels": 12.5}, {"member": "LuMe3", "BEB on Hartree–Fock's levels": 14.2, "BEB on G₀W₀'s levels": 15.7}], "agreement": {"BEB on G₀W₀'s levels against BEB on Hartree–Fock's levels": {"on_each_member's_sign": {"agree": 3, "disagree": 0}, "on_each_pair's_order": {"agree": 3, "disagree": 0}, "mean_difference": 1.32, "mean_absolute_difference_as_percent_of_the_mean_size": 11.7, "mean_absolute_difference_in_changes_between_members_as_percent_of_their_mean_size": 13.2}}}, {"quantity": "the mean static electronic polarisability, in Å³", "methods_and_checks": ["ωB97M-V without its VV10 term, in PySCF, with all electrons in x2c-TZVPPall and diffuse functions. The polarisability is the electronic part alone, from the dipole in small static fields. The check that follows covers only the members that are marked as within it. On 16 measured polarisabilities (of hydrides, halides, three metallocenes and OsO4), ωB97M-V is off by a mean of 0.31 Å³ (3.6%), which passes the limit of 6% that was set beforehand, as do its trends."], "members": [{"member": "LuMe", "ωB97M-V": 17.5}, {"member": "LuMe2", "ωB97M-V": 17.5}, {"member": "LuMe3", "ωB97M-V": 12.4}]}]}